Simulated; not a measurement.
{"formula": "YRh2P2", "space_group": "P4/nmm", "property": "plasma frequency and Fermi velocity", "method": {"name": "r²SCAN", "program": "The DFT code and BoltzTraP2 26.3.1", "known_error": "In our tests on 28 metals, its plasma frequencies missed the measured ones by 13% in the median and were mostly too high, most of all in the magnets Fe and FeSn, at 1.7 and 2.6 times the measured."}, "notes": ["BoltzTraP2 interpolated the bands from 312 irreducible k-points. The sums over the Fermi surface are at 300 K, without spin–orbit coupling. The plasma frequency is Drude's, unscreened. All electrons are taken to have one mean free path λ, which isn't calculated. Correlations that make electrons heavier are left out."], "values": {"plasma_frequency_eV": 3.56, "rms_fermi_velocity_1e5_m_per_s": 4.18, "resistivity_times_mean_free_path_1e-16_ohm_m2": 18.0, "lowest_plasma_frequency_eV": 2.83, "highest_plasma_frequency_eV": 3.87, "resistivity_times_mean_free_path_along_best_axis_1e-16_ohm_m2": 15.5, "resistivity_times_mean_free_path_along_worst_axis_1e-16_ohm_m2": 26.7}, "structure": {"origin_choice": 2, "cell": {"a": 4.103, "c": 9.443}, "sites": [["Y", "2c", 0.25, 0.25, 0.2586], ["Rh", "2a", 0.75, 0.25, 0], ["Rh", "2c", 0.25, 0.25, 0.613], ["P", "2b", 0.75, 0.25, 0.5], ["P", "2c", 0.25, 0.25, 0.8604]], "relaxed_in": "r²SCAN", "starting_structure": "a calculated one from the Alexandria database"}, "ground_state": {"method": "r²SCAN", "program": "dft", "energy_above_hull_meV_per_atom": 65, "magnetic_order": "none"}, "notes_on_the_results": {"notes": ["The plasma frequency is 3.87 eV in the ab plane and 2.83 along c, with a root mean square of 3.56. On their own k-mesh, these sums have 0.44 states per eV and atom at the Fermi level.", "The resistivity times λ is 15.5 × 10⁻¹⁶ Ω m² in the ab plane and 26.7 along c, with a harmonic mean of 18.0."]}, "run_times": {"this_property": ["r²SCAN single point with band energies (10 atoms, 294 k-points, bands at 60 k-points): 13 s on 4 vCPUs (AMD EPYC).", "r²SCAN single point with band energies, 4 runs (10 atoms, 294 k-points): from 8 s (bands at 135 k-points) to 11 s (bands at 320 k-points) on 16 vCPUs (AMD EPYC), summing to 39 s.", "BoltzTraP2, band interpolation and Boltzmann transport, 3 runs (10 atoms, 6 bands): from 3 s (60 irreducible k-points) to 4 s (312 irreducible k-points) on 4 vCPUs (AMD EPYC), summing to 10 s.", "Together these used 12 vCPU-minutes."]}}